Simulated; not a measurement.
{"formula": "CaSiN2", "space_group": "I-42d", "property": "Raman spectrum", "method": {"name": "harmonic modes at Γ, from force constants, Born charges and Raman tensors by perturbation theory in r²SCAN, with Placzek's formula for a powder's areas at 532 nm and 300 K, off resonance", "program": "The DFT code, with our own scripts for the modes, their symmetries and their areas", "known_error": "In our tests on 40 insulators, half of 110 measured Raman lines were met within 1.4%, and nine in ten within 7%; the line of largest area was the one that is measured strongest in 8 of 10 crystals (whose spectra we took from memory), and no efficiency was set against a measured one."}, "notes": ["Strongest means of largest area. Widths aren't calculated, and a narrow line may stand taller.", "Only a few kinds of bond are examined in naming a mode's motion, so it may also stretch others.", "Stability away from Γ wasn't calculated.", "The remaining notes are on the crystal's structure and ground state.", "The gap in r²SCAN is typically 20 to 30% too narrow, by our tests."], "structure": {"cell": {"a": 5.23, "c": 7.008}, "sites": [["Ca", "4a", 0, 0, 0], ["Si", "4b", 0, 0, 0.5], ["N", "8d", 0.3534, 0.25, 0.125]], "relaxed_in": "r²SCAN", "starting_structure": "a calculated one from the Open Quantum Materials Database"}, "values": {"lines_allowed_by_symmetry": 13, "strongest_line_cm-1": 534, "strongest_line_percent_of_area": 26, "strongest_line_efficiency_1e-9_per_cm_per_sr": 23, "total_efficiency_1e-9_per_cm_per_sr": 88, "lines": [{"frequency_cm-1": 156, "symmetry": "B2", "area_percent_of_strongest": 32, "kinetic_energy_and_motion": "Ca 58%, N 28%"}, {"frequency_cm-1": 201, "symmetry": "B1", "area_percent_of_strongest": 19, "kinetic_energy_and_motion": "Ca 100%"}, {"frequency_cm-1": 250, "symmetry": "E", "area_percent_of_strongest": 60, "kinetic_energy_and_motion": "N 53%, Ca 40%"}, {"frequency_cm-1": 274, "symmetry": "E", "area_percent_of_strongest": 22, "kinetic_energy_and_motion": "Ca 90%"}, {"frequency_cm-1": 309, "symmetry": "E", "area_percent_of_strongest": 25, "kinetic_energy_and_motion": "N 60%, Ca 28%"}, {"frequency_cm-1": 514, "symmetry": "B2", "area_percent_of_strongest": 42, "kinetic_energy_and_motion": "N 60%, Si 39%"}, {"frequency_cm-1": 525, "symmetry": "E", "area_percent_of_strongest": 17, "kinetic_energy_and_motion": "Si 72%, N 27%"}, {"frequency_cm-1": 534, "symmetry": "A1", "area_percent_of_strongest": 100, "kinetic_energy_and_motion": "N 100%"}, {"frequency_cm-1": 553, "symmetry": "B1", "area_percent_of_strongest": 33, "kinetic_energy_and_motion": "Si 74%, N 26%"}, {"frequency_cm-1": 665, "symmetry": "B1", "area_percent_of_strongest": 4, "kinetic_energy_and_motion": "N 74%, Si 26%; stretches Si–N"}, {"frequency_cm-1": 695, "symmetry": "E", "area_percent_of_strongest": 2, "kinetic_energy_and_motion": "Si 57%, N 43%; stretches Si–N"}, {"frequency_cm-1": 849, "symmetry": "B2", "area_percent_of_strongest": 26, "kinetic_energy_and_motion": "N 83%, Si 17%; stretches Si–N"}, {"frequency_cm-1": 904, "symmetry": "E", "area_percent_of_strongest": 3, "kinetic_energy_and_motion": "N 82%, Si 17%; stretches Si–N"}], "optical_modes_by_where_symmetry_allows_them": {"Raman": "A1 + 3B1", "Raman and infrared": "3B2 + 6E", "neither Raman nor infrared": "2A2"}, "mean_electronic_permittivity": 4.64}, "ground_state": {"method": "r²SCAN", "program": "dft", "energy_above_hull_meV_per_atom": 17, "magnetic_order": "none"}, "notes_on_the_results": {"notes": ["In the vibration at 534 cm⁻¹, with the largest move of an atom taken as 0.1 Å, the first-order changes of length include +0.04 Å for Si–N (1.75 Å long) and −0.08 Å for Ca–N (2.43 Å long).", "Polar modes are given at their transverse frequencies, with only the Raman area that is scattered within about 15 cm⁻¹ of those. Their longitudinal and oblique waves scatter at other frequencies, up to 1020 cm⁻¹, and are left out of the lines, the total and the shares.", "The remaining notes are on the crystal's structure and ground state.", "The crystal lies 17 meV per atom above another structure of this formula, one from our own calculations in space group P2_12_12_1."]}, "run_times": {"this_property": ["r²SCAN DFPT Γ-point phonons, permittivity and Born charges with their ground state (8 atoms, 5×5×5 k-mesh, further k-points of its own for the field's response): 36 s on 4 vCPUs (Intel Xeon).", "r²SCAN DFPT Raman tensors and χ⁽²⁾ with their ground state (8 atoms, 3×3×3 k-mesh, 4×4×4 k-mesh for the density and further k-points of its own for the field's response): 13 s on 16 vCPUs (AMD EPYC).", "Together these used 5.9 vCPU-minutes."]}}